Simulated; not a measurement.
{"formula": "PbS", "space_group": "Fm-3m", "property": "band gap's change with temperature", "method": {"name": "the non-adiabatic theory of Allen, Heine and Cardona, with r²SCAN's electrons and harmonic phonons from displaced atoms in a supercell, and a learned potential's thermal expansion", "program": "VASP 6.6.1, with our DFT code for the Born charges, the electronic permittivity and the expansion's effect on the gap; UPET 0.3.1 for the learned potentials; phonopy 4.13.0 to test the phonons; and our own scripts for the force constants, the longest polar waves, Fröhlich's estimate and the expansion", "known_error": "In our tests on tetrahedral group IV, III–V and II–VI semiconductors, 12 slopes near 300 K were typically 12% off measurement, mostly too gentle, and 15 zero-point shifts 40% off (most against the values in Miglio et al., arXiv:2011.12765), mostly too large in size, but other crystals may err far more: in LiH the method missed nearly all of the gap's measured fall from 0 to 300 K."}, "notes": ["The thermal expansion is by the quasi-harmonic approximation to first order, in the learned potential PET-OMAD, on a structure that the potential relaxed and DFT didn't. Its strains are put on the cell that is given, and DFT gives their effect on the gap.", "Such potentials' expansions are typically 10 to 20% off measurement, and sometimes far more.", "The phonons were calculated in one supercell, of 54 atoms and with one wave vector for its electrons, and interpolated to a mesh of 28×28×28, with a correction for longer polar waves.", "With Pb, spin–orbit coupling can change an edge and its shift.", "Each shift, and each change of the cell, is from the static crystal, whose atoms are at rest. A band edge's shift is positive upward in energy. The edges' wave vectors are the ground state's, and a real or warm crystal may order its valleys otherwise. Excitons, spin–orbit coupling and the phonons' anharmonicity are left out.", "The vibrations are calculated without rVV10, in the cell that was relaxed with it.", "The real gap of some compounds of divalent Pb widens with warming. If this is such a crystal, even the slope's sign may be wrong. After our tests, and with our DFT code, this method gave PbTe +0.03 meV/K in all and −0.08 at a fixed lattice, against a measured +0.3 to +0.5 (quoted in arXiv:1809.02643).", "Fröhlich's binding, αħω, is what the field of the polar phonons alone would give a carrier at its band edge, and is only for comparison. Its mass is the square of the mean of √m over directions and over the edge's bands, a polar phonon's energy from the edge.", "The remaining notes are on the crystal's structure and ground state.", "The ground state's two gaps alone don't show whether spin–orbit coupling has inverted the bands.", "Without spin–orbit coupling, the gap in r²SCAN+rVV10 of a compound of Pb, Bi or Po can be far wider than the real one, as it is in PbTe and Bi₂Te₃.", "With spin–orbit coupling a gap in r²SCAN+rVV10 is usually too narrow, unless the bands are inverted, so it needn't be nearer the real one than the gap without."], "caution": "Some of these results are doubtful; see the notes after them.", "structure": {"cell": {"a": 5.941}, "sites": [["Pb", "4a", 0, 0, 0], ["S", "4b", 0.5, 0.5, 0.5]], "relaxed_in": "r²SCAN+rVV10", "starting_structure": "a measured one from the Crystallography Open Database"}, "values": {"slope_at_300_K_meV_per_K": null, "zero_point_shift_meV": null, "shift_at_300_K_meV": null}, "measured": ["The measured band gap is 0.289 eV, at 4.2 K, by infrared absorption spectroscopy, on a natural sample, taken here to be of the form with space group Fm-3m (Lian, thesis, 2005).", "A measured gap includes the effects of vibrations and of spin–orbit coupling, which usually narrow it, and an optical one is lower again by the exciton's binding. Where the gap is indirect, a value that isn't said to be direct or indirect may be the lowest direct gap."], "ground_state": {"method": "r²SCAN+rVV10", "program": "our DFT code", "energy_above_hull_meV_per_atom": 0, "band_gap_eV": 0.59, "band_gap_with_spin_orbit_eV": 0.1, "magnetic_order": "none"}, "notes_on_the_results": {"notes": ["No value is given.", "In r²SCAN a phonon branch is imaginary or nearly so between the wave vectors that were calculated.", "Either the crystal is close to a distortion or the interpolation fails, and harmonic averages can't be trusted.", "The run's numbers follow all the same, and may be far off.", "At a fixed lattice, zero-point motion moves the valence edge (at L) by +10 meV and the conduction edge (at L) by −20, and so the gap by −30.", "At 300 K these are −9, −31 and −22 meV.", "For comparison, the long-range field of polar phonons alone would bind a hole by 15 meV (α = 0.55, with ⟨√m⟩² = 0.15 electron masses), and an electron by 17 meV (α = 0.59, with ⟨√m⟩² = 0.17 electron masses).", "That is Fröhlich's αħω, with ε∞ = 14.4, ε₀ = 195.1 and a mean polar phonon of 28 meV.", "The phonons' mean energy is 14 meV.", "The atoms' root mean square displacements along one axis at 0 and 300 K are, in pm: S 6.1 and 12.5; Pb 4.0 and 13.0.", "The expansion changes the volume by +0.53% at 0 K and +2.29% at 300 K.", "That would move the gap by +20 meV at 0 K and +84 meV at 300 K, with a slope of +0.251 meV/K.", "A check by a second learned potential gave no usable result.", "In all, the gap lies −10 meV from the static crystal's at 0 K, and +62 meV at 300 K.", "Near 300 K it changes by +0.263 meV/K: +0.012 by vibrations and +0.251 by expansion.", "With the static gap of 0.59 eV in r²SCAN+rVV10, that leaves 0.65 eV at 300 K.", "None of these shifts is settled.", "Halving that mesh moves the shifts at 0 and 300 K by 16 and 6 meV, and the slope by 0.05 meV/K, so they are rough.", "Some phonons come out imaginary or next to zero from the interpolation, and the imaginary ones are left out.", "In VASP's runs for the vibrations, the gap between the wave vectors of the ground state's edges is 0.64 eV before any shift."]}, "run_times": {"this_property": ["Our DFT code, r²SCAN single point (2 atoms, 9×9×9 k-mesh): 3 s on 4 vCPUs (Intel Xeon).", "Our DFT code, r²SCAN DFPT permittivity and Born charges with their ground state (2 atoms, 9×9×9 k-mesh, 12×12×12 k-mesh for the field's response in a reduced basis): 71 s on 4 vCPUs (Intel Xeon).", "The learned potential PET-OMAD, relaxation, and quasi-harmonic phonons in supercells (2-atom unit cell): 24 s on 4 vCPUs (AMD EPYC).", "Our DFT code, r²SCAN+rVV10 single point, 4 runs (2 atoms, 9×9×9 k-mesh): 2 s each on 4 vCPUs (Intel Xeon), summing to 8 s.", "Our DFT code, r²SCAN+rVV10 single point with band energies, 4 runs (2 atoms, bands at 33 k-points): from 2 s (432 k-points) to 2 s (6×6×6 k-mesh) on 4 vCPUs (Intel Xeon), summing to 8 s.", "The learned potential PET-MAD, relaxation, and quasi-harmonic phonons in supercells (2-atom unit cell): 27 s on 4 vCPUs (AMD EPYC)."]}}